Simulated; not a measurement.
{"series": "Ti(CH3)2Cp2* → Ti(CH3)2(Cp)* + (Cp)* (Cp is cyclopentadienyl, C5H5), on the clean faces of conductors", "what_changes": "the face", "about": "These values are gathered from the members' own records, and the series may have further members that aren't given here. A pair of members is compared in the methods that have both. The methods disagree on it if two put it in opposite orders, each by more than any stated margin, and it's otherwise too close to tell if one is within that margin. Signs are counted likewise. A percentage is null where the mean size is within the margin. Agreement between methods doesn't show that they're right.", "quantities": [{"quantity": "the reaction's energy, in eV", "methods_and_checks": ["Plane-wave PAW DFT. rev-vdW-DF2 made the structures and vibrations, from starts that learned potentials proposed, and r²SCAN+rVV10, optB88-vdW and RPBE are single points on those structures. optB88-vdW is close kin to rev-vdW-DF2, so their agreement shows little, and RPBE has no dispersion, so it binds large fragments too weakly. A star marks what is adsorbed. Each fragment is alone in its cell on a clean face, where a film that grows is crowded and rough. Energies are electronic, with no zero-point energy unless they say so. Against 9 binding energies of H, O and small molecules on Ru, Rh and Ir, derived from measurements, the mean absolute error was 0.33 eV (29% of the mean size) in rev-vdW-DF2, 0.49 (43%) in r²SCAN+rVV10, 0.33 (29%) in optB88-vdW and 0.29 (25%) in RPBE. In rev-vdW-DF2, all of them were too strong. RPBE's error is mostly that of NH₃ and two alkanes, which it binds too weakly or not at all. In rev-vdW-DF2, 7 differences between them of over 0.2 eV (0.61 on average) were 25% off, and 100% had the right sign. So rev-vdW-DF2 missed our pass mark (0.2 eV and 25%, with differences under 50% off and 85% right in sign). Trends between faces are barely tested. No measured case had a halogen, a precursor or a large ligand, or was on Mo or a compound. In all 26 whole reactions that were checked against tabulated enthalpies (of metal halides, carbonyls and RuO₄), all four methods put the way from the gaseous precursor to the film too far uphill, by a mean 1.6 to 1.9 eV a molecule (47% to 57% of the mean size). Their spread doesn't show this error, and how it's shared among the steps is unknown."], "members": [{"member": "Al₃Ti(110)", "note": "Ti(CH3)2Cp2* is taken as it lands from the gas, with no full bond from its Ti to the slab. A form with one may be much lower, and may be the one in which it lands on another face. Ti(CH3)2(Cp)* has a moment in r²SCAN+rVV10 that differs from rev-vdW-DF2's by over 2 μB, so that energy may include the slab's own magnetism.", "rev-vdW-DF2": -0.41, "r²SCAN+rVV10": -0.47, "optB88-vdW": -0.31, "RPBE": 0.11}, {"member": "C49-TiSi₂(021)", "note": "Ti(CH3)2Cp2* is taken as it lands from the gas, with no full bond from its Ti to the slab. A form with one may be much lower, and may be the one in which it lands on another face.", "rev-vdW-DF2": -0.01, "r²SCAN+rVV10": -0.02, "optB88-vdW": 0.08, "RPBE": 0.5}, {"member": "C54-TiSi₂(111)", "note": "Ti(CH3)2Cp2* is taken as it lands from the gas, with no full bond from its Ti to the slab. A form with one may be much lower, and may be the one in which it lands on another face. (Cp)* moves an atom of the slab by 1.39 Å, so it doesn't simply lie on the face as that was cut.", "rev-vdW-DF2": -0.08, "r²SCAN+rVV10": 0.04, "optB88-vdW": -0.05, "RPBE": 0.34}, {"member": "C54-TiSi₂(131)", "note": "Ti(CH3)2Cp2* is taken as it lands from the gas, with no full bond from its Ti to the slab. A form with one may be much lower, and may be the one in which it lands on another face.", "rev-vdW-DF2": -2.27, "r²SCAN+rVV10": -2.21, "optB88-vdW": -2.09, "RPBE": -1.52}, {"member": "TiN(100)", "note": "Ti(CH3)2Cp2* is taken as it lands from the gas, with no full bond from its Ti to the slab. A form with one may be much lower, and may be the one in which it lands on another face.", "rev-vdW-DF2": -1.15, "r²SCAN+rVV10": -1.35, "optB88-vdW": -1.16, "RPBE": -0.09}, {"member": "TiSi(210)", "note": "Ti(CH3)2Cp2* is taken as it lands from the gas, with no full bond from its Ti to the slab. A form with one may be much lower, and may be the one in which it lands on another face.", "rev-vdW-DF2": -1.23, "r²SCAN+rVV10": -1.1, "optB88-vdW": -1.07, "RPBE": -0.43}, {"member": "Ti₅Si₃(0001)", "note": "Ti(CH3)2Cp2* is taken as it lands from the gas, with no full bond from its Ti to the slab. A form with one may be much lower, and may be the one in which it lands on another face. Ti(CH3)2Cp2* has no spin in r²SCAN+rVV10, which would make the slab a stronger magnet. Its energy includes rev-vdW-DF2's change with spin less the clean slab's, of -0.02 eV. Ti(CH3)2Cp2* had the program's warning on its electronic state: unconfirmed state. Ti(CH3)2(Cp)* has no spin in r²SCAN+rVV10, which would make the slab a stronger magnet. Its energy includes rev-vdW-DF2's change with spin less the clean slab's, of -0.02 eV. Ti(CH3)2(Cp)* had the program's warning on its electronic state: unconfirmed state. (Cp)* has no spin in r²SCAN+rVV10, which would make the slab a stronger magnet. Its energy includes rev-vdW-DF2's change with spin less the clean slab's, of -0.02 eV. (Cp)* had the program's warning on its electronic state: unconfirmed state.", "rev-vdW-DF2": -2.51, "r²SCAN+rVV10": -2.44, "optB88-vdW": -2.22, "RPBE": -1.46}], "agreement": {"margin": 0.05, "all methods but RPBE": {"on_each_member's_sign": {"agree": 5, "disagree": 0, "too_close_to_tell": 2}, "on_each_pair's_order": {"agree": 19, "disagree": 2}}, "all methods": {"on_each_member's_sign": {"agree": 4, "disagree": 2, "too_close_to_tell": 1}, "on_each_pair's_order": {"agree": 18, "disagree": 3}}, "r²SCAN+rVV10 against rev-vdW-DF2": {"on_each_member's_sign": {"agree": 5, "disagree": 0, "too_close_to_tell": 2}, "on_each_pair's_order": {"agree": 19, "disagree": 2}, "mean_difference": 0.0157, "mean_absolute_difference_as_percent_of_the_mean_size": 8.5, "mean_absolute_difference_in_changes_between_members_as_percent_of_their_mean_size": 11.3}, "optB88-vdW against rev-vdW-DF2": {"on_each_member's_sign": {"agree": 5, "disagree": 0, "too_close_to_tell": 2}, "on_each_pair's_order": {"agree": 20, "disagree": 1}, "mean_difference": 0.12, "mean_absolute_difference_as_percent_of_the_mean_size": 11.2, "mean_absolute_difference_in_changes_between_members_as_percent_of_their_mean_size": 10.0}, "RPBE against rev-vdW-DF2": {"on_each_member's_sign": {"agree": 4, "disagree": 2, "too_close_to_tell": 1}, "on_each_pair's_order": {"agree": 20, "disagree": 1}, "mean_difference": 0.73, "mean_absolute_difference_as_percent_of_the_mean_size": 66.7, "mean_absolute_difference_in_changes_between_members_as_percent_of_their_mean_size": 25.8}}}, {"quantity": "the barrier, as the rise from the reactants to the highest of them, the top and the products, in eV", "methods_and_checks": ["Plane-wave PAW DFT. rev-vdW-DF2 made the structures and vibrations, from starts that learned potentials proposed, and r²SCAN+rVV10, optB88-vdW and RPBE are single points on those structures. optB88-vdW is close kin to rev-vdW-DF2, so their agreement shows little, and RPBE has no dispersion, so it binds large fragments too weakly. A star marks what is adsorbed. Each fragment is alone in its cell on a clean face, where a film that grows is crowded and rough. Energies are electronic, with no zero-point energy unless they say so. Against 15 barriers of small molecules on Ru, Rh, Ir and NiAl, derived from measurements (three are those of functionals that match molecular beams, one of them RPBE), the mean absolute error was 0.41 eV (46% of the mean size) in rev-vdW-DF2, 0.50 (55%) in r²SCAN+rVV10, 0.35 (39%) in optB88-vdW and 0.16 (18%) in RPBE. On average rev-vdW-DF2 put the 7 from the gas 0.56 eV (77%) too low, the 5 splittings on the surface 0.29 eV (31%) too low and the 3 recombinations 0.28 eV (22%) too high. In rev-vdW-DF2, 29 differences between them of over 0.2 eV (0.87 on average) were 58% off, and 86% had the right sign. So rev-vdW-DF2 missed our pass mark (0.2 eV and 25%, with differences under 50% off and 85% right in sign). RPBE met it. Trends between faces are barely tested. No measured case had a halogen, a precursor or a large ligand, or was on Mo or a silicide. In all 26 whole reactions that were checked against tabulated enthalpies (of metal halides, carbonyls and RuO₄), all four methods put the way from the gaseous precursor to the film too far uphill, by a mean 1.6 to 1.9 eV a molecule (47% to 57% of the mean size). Their spread doesn't show this error, and how it's shared among the steps is unknown."], "members": [{"member": "Al₃Ti(110)", "note": "On the lowest proposed path DFT couldn't converge this step's saddle, so the barrier is only an estimate, which may be too high or too low. Ti(CH3)2Cp2* is taken as it lands from the gas, with no full bond from its Ti to the slab. A form with one may be much lower, and may be the one in which it lands on another face. Ti(CH3)2(Cp)* has a moment in r²SCAN+rVV10 that differs from rev-vdW-DF2's by over 2 μB, so that energy may include the slab's own magnetism. The top has a moment in r²SCAN+rVV10 that differs from rev-vdW-DF2's by over 2 μB, so that energy may include the slab's own magnetism. On PET-MAD the molecule broke as it landed in 21 of 112 tries, so it probably also has a faster way to split than this one.", "r²SCAN+rVV10": 1.92, "optB88-vdW": 1.93, "RPBE": 2.03}, {"member": "C49-TiSi₂(021)", "note": "On the lowest proposed path DFT couldn't converge this step's saddle, so the barrier is only an estimate, which may be too high or too low. Ti(CH3)2Cp2* is taken as it lands from the gas, with no full bond from its Ti to the slab. A form with one may be much lower, and may be the one in which it lands on another face. ", "rev-vdW-DF2": 1.47, "r²SCAN+rVV10": 1.53, "optB88-vdW": 1.41, "RPBE": 1.58}, {"member": "C54-TiSi₂(111)", "note": "Ti(CH3)2Cp2* is taken as it lands from the gas, with no full bond from its Ti to the slab. A form with one may be much lower, and may be the one in which it lands on another face. (Cp)* moves an atom of the slab by 1.39 Å, so it doesn't simply lie on the face as that was cut. ", "rev-vdW-DF2": 1.14, "r²SCAN+rVV10": 1.2, "optB88-vdW": 1.14, "RPBE": 1.54}, {"member": "C54-TiSi₂(131)", "note": "On the lowest proposed path DFT couldn't converge this step's saddle, so the barrier is only an estimate, which may be too high or too low. Ti(CH3)2Cp2* is taken as it lands from the gas, with no full bond from its Ti to the slab. A form with one may be much lower, and may be the one in which it lands on another face.", "r²SCAN+rVV10": 1.24, "optB88-vdW": 1.21, "RPBE": 1.2}, {"member": "TiN(100)", "note": "The reactants are still whole on both sides of this saddle, so it only changes how they're bound. Ti(CH3)2Cp2* is taken as it lands from the gas, with no full bond from its Ti to the slab. A form with one may be much lower, and may be the one in which it lands on another face.", "rev-vdW-DF2": 1.24, "r²SCAN+rVV10": 1.15, "optB88-vdW": 1.18, "RPBE": 1.54}, {"member": "TiSi(210)", "note": "The saddle's mode hardly changes the reacting Ti–C distance, so it's mainly another motion, such as a turn, a slide or an approach to the slab. Ti(CH3)2Cp2* is taken as it lands from the gas, with no full bond from its Ti to the slab. A form with one may be much lower, and may be the one in which it lands on another face.", "r²SCAN+rVV10": 1.42, "optB88-vdW": 1.31, "RPBE": 1.57}, {"member": "Ti₅Si₃(0001)", "note": "On the lowest proposed path DFT couldn't converge this step's saddle, so the barrier is only an estimate, which may be too high or too low. Ti(CH3)2Cp2* is taken as it lands from the gas, with no full bond from its Ti to the slab. A form with one may be much lower, and may be the one in which it lands on another face. Ti(CH3)2Cp2* has no spin in r²SCAN+rVV10, which would make the slab a stronger magnet. Its energy includes rev-vdW-DF2's change with spin less the clean slab's, of -0.02 eV. Ti(CH3)2Cp2* had the program's warning on its electronic state: unconfirmed state. Ti(CH3)2(Cp)* has no spin in r²SCAN+rVV10, which would make the slab a stronger magnet. Its energy includes rev-vdW-DF2's change with spin less the clean slab's, of -0.02 eV. Ti(CH3)2(Cp)* had the program's warning on its electronic state: unconfirmed state. (Cp)* has no spin in r²SCAN+rVV10, which would make the slab a stronger magnet. Its energy includes rev-vdW-DF2's change with spin less the clean slab's, of -0.02 eV. (Cp)* had the program's warning on its electronic state: unconfirmed state. The top has no spin in r²SCAN+rVV10, which would make the slab a stronger magnet. Its energy includes rev-vdW-DF2's change with spin less the clean slab's, of -0.01 eV. The top had the program's warning on its electronic state: unconfirmed state. ", "r²SCAN+rVV10": 0.42, "optB88-vdW": 0.42}]}]}